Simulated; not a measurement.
{"formula": "Pd5GaP", "space_group": "P4/mmm", "property": "Seebeck coefficient against doping and temperature", "of": {"carriers": "electrons"}, "method": {"name": "Boltzmann equation at a constant relaxation time, on r²SCAN's bands with spin–orbit coupling", "program": "The DFT code and BoltzTraP2 26.3.1", "known_error": "In our tests on six undoped semimetals at 300 K, it had the wrong sign in four, and missed the measured coefficients by 9 to 177 μV/K. In later tests with the DFT code on ScAs and WSi₂, whose bands overlap by over 1 eV, it had the right signs, and missed their small coefficients by up to 7 μV/K. Our only test on a doped crystal whose bands overlap by over 0.1 eV in r²SCAN was Cu₃SbSe₄, which is really a semiconductor, and there it missed measured coefficients by up to 340 μV/K."}, "notes": ["Each mass is that of one parabolic band with as many electrons and the same conductivity or Seebeck coefficient. Those are of the electrons alone, and count the undoped crystal's own among them.", "The values without an axis are for grains of all orientations side by side.", "While one sign of carrier conducts, the coefficient depends on how the relaxation time changes with energy, and not on its length. The second set of values has scattering in proportion to the density of states, which in doped crystals missed measurements by more, nearly always falling short, and sometimes had the wrong sign. Among undoped semimetals it had the measured sign in CoSi, NbP, NbAs, TaAs and ScAs, but on r²SCAN's bands not in Fe₂VAl.", "Doping only moves the Fermi level in the static crystal's bands, which is crude at 10²¹ per cm³. Phonon drag and polarons are left out, and whether the crystal can be so doped or so heated isn't calculated."], "caution": "Some of these results are doubtful; see the notes after them.", "values": {"net_doping_per_cm3": [1e+18, 1e+19, 1e+20, 1e+21], "seebeck_coefficient_microvolt_per_K": {"300 K": [-2, -2, -3, -4], "600 K": [-4, -4, -5, -8], "900 K": [-5, -5, -6, -12]}, "seebeck_coefficient_with_scattering_by_density_of_states_microvolt_per_K": {"300 K": [8, 8, 9, 12], "600 K": [11, 12, 13, 21], "900 K": [12, 12, 14, 23]}, "seebeck_coefficient_by_axis_microvolt_per_K": {"a": {"300 K": [-3, -3, -4, -5], "600 K": [-6, -6, -7, -10], "900 K": [-8, -8, -9, -15]}, "c": {"300 K": [-1, -1, -1, -2], "600 K": [-2, -2, -2, -4], "900 K": [-1, -1, -1, -6]}}, "conductivity_over_relaxation_time_1e18_per_ohm_m_s": {"300 K": [200, 200, 200, 210], "600 K": [200, 200, 200, 210], "900 K": [200, 200, 200, 210]}, "conductivity_over_relaxation_time_by_axis_1e18_per_ohm_m_s": {"a": {"300 K": [170, 170, 180, 190], "600 K": [180, 180, 180, 190], "900 K": [180, 180, 180, 190]}, "c": {"300 K": [250, 250, 250, 250], "600 K": [250, 250, 250, 250], "900 K": [250, 250, 250, 260]}}, "undoped_seebeck_coefficient_microvolt_per_K": {"300 K": -2, "600 K": -4, "900 K": -5}, "undoped_seebeck_coefficient_with_scattering_by_density_of_states_microvolt_per_K": {"300 K": 8, "600 K": 11, "900 K": 12}, "undoped_seebeck_coefficient_by_axis_microvolt_per_K": {"a": {"300 K": -3, "600 K": -6, "900 K": -8}, "c": {"300 K": -1, "600 K": -2, "900 K": -1}}, "undoped_conductivity_over_relaxation_time_1e18_per_ohm_m_s": {"300 K": 200, "600 K": 200, "900 K": 200}, "undoped_conductivity_over_relaxation_time_by_axis_1e18_per_ohm_m_s": {"a": {"300 K": 170, "600 K": 180, "900 K": 180}, "c": {"300 K": 250, "600 K": 250, "900 K": 250}}, "undoped_carriers_of_each_sign_per_cm3": {"300 K": 1.7e+21, "600 K": 1.7e+21, "900 K": 1.8e+21}, "fermi_level_above_the_conduction_band_bottom_eV": {"300 K": [0.89, 0.9, 0.91, 1.01], "600 K": [0.89, 0.89, 0.9, 1.0], "900 K": [0.88, 0.89, 0.9, 0.99]}, "conductivity_mass_in_electron_masses": {"300 K": [0.58, 0.58, 0.58, 0.64], "600 K": [0.58, 0.58, 0.59, 0.65], "900 K": [0.6, 0.6, 0.6, 0.66]}, "seebeck_mass_in_electron_masses": {"300 K": [0.68, 0.68, 0.71, 0.91], "600 K": [0.71, 0.71, 0.73, 0.9], "900 K": [0.75, 0.75, 0.77, 0.97]}, "highest_power_factor_over_relaxation_time_1e10_W_per_m_K2_s": {"300 K": 0.35, "600 K": 1.2, "900 K": 2.8}, "doping_at_that_power_factor_per_cm3": {"300 K": 1e+21, "600 K": 1e+21, "900 K": 1e+21}, "seebeck_coefficient_at_that_power_factor_microvolt_per_K": {"300 K": -4, "600 K": -8, "900 K": -12}, "overlap_of_these_bands_eV": 1.92}, "structure": {"cell": {"a": 3.899, "c": 6.795}, "sites": [["Pd", "1a", 0, 0, 0], ["Pd", "4i", 0, 0.5, 0.291], ["Ga", "1c", 0.5, 0.5, 0], ["P", "1b", 0, 0, 0.5]], "relaxed_in": "r²SCAN", "starting_structure": "a calculated one from the Materials Project"}, "ground_state": {"method": "r²SCAN", "program": "dft", "energy_above_hull_meV_per_atom": 0, "magnetic_order": "none"}, "notes_on_the_results": {"notes": ["The undoped crystal's own electrons and holes change the coefficient by 10 μV/K or more up to 10²¹ per cm³ at 300 K, up to 10²¹ at 600 K and up to 10²¹ at 900 K, and the second set's often at heavier doping and lower temperature too. Those values hang on the overlap, and on giving electrons and holes the same relaxation time. r²SCAN can close a real gap.", "The bands have an overlap of 1.92 eV, against an overlap of 1.89 eV without spin–orbit coupling. A narrow gap or an overlap can change much with the method, and these results with it.", "Within 0.3 eV of their bottom, the conduction bands have minima at a point near k = (0.5, 0.42, 0) (one valley). Here k is in the reciprocal axes of the conventional cell. Valleys with a barrier of under 15 meV between them count as one.", "BoltzTraP2 interpolated the bands from 818 k-points that symmetry leaves distinct, and misses further points in and around the overlap by about 12 meV.", "If the real crystal has a gap, even HSE06 may leave it too narrow or closed, since the structure was relaxed without one, which can move the bonds that set it.", "The undoped values hang on the overlap, and the coefficient above all on the assumption that electrons and holes have the same relaxation time. At 300, 600 and 900 K the two sets disagree even in its sign, so the bands alone don't settle it.", "The highest power factor is sought among the dopings of 10¹⁷ to 10²¹ per cm³ that give the coefficient the carriers' own sign, and leave the Fermi level within 0.5 eV of the overlap. At 300, 600 and 900 K it is still rising at one of those limits. At 300, 600 and 900 K its coefficient is under 100 μV/K in size, so the carriers' own conduction of heat would leave a poor thermoelectric."]}, "run_times": {"this_property": ["r²SCAN+SOC single point with band energies, 4 runs (7 atoms, 486 k-points): from 13 s (bands at 50 k-points) to 33 s (bands at 263 k-points) on 16 vCPUs (AMD EPYC), summing to 1.7 min.", "BoltzTraP2, band interpolation and Boltzmann transport (7 atoms, 13 bands, 818 irreducible k-points): 30 s on 4 vCPUs (Intel Xeon).", "BoltzTraP2, band interpolation and search for valleys (7 atoms, 13 bands, 818 irreducible k-points): 24 s on 4 vCPUs (Intel Xeon).", "Together these used 31 vCPU-minutes."]}}